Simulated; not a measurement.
{"formula": "MgVPd6", "space_group": "P4/mmm", "property": "electric field gradients and quadrupole couplings", "method": {"name": "r²SCAN", "program": "our DFT code", "known_error": "In our tests on 74 crystals, none a known magnet or with a U, 83 quadrupole couplings lay typically 10% from the measured ones, but small ones can be far off, and in four salts with nearly degenerate d orbitals Fe's Mössbauer splittings were mostly 1.6 to 3 times too large."}, "notes": ["The gradients are for atoms at rest. Vzz is the tensor's principal value of largest size. A coupling is the size of eQVzz/h, for the isotope's tabulated quadrupole moment Q (Stone, IAEA, INDC(NDS)-0833, 2021). A site's number counts its element's sites in the structure's order.", "The gradients are those of the magnetic state, whose order, uneven filling of the orbitals or slight distortion can give a site a gradient or an asymmetry that the structure's symmetry forbids. Where it makes a site's atoms differ, the largest is given. An NQR line leaves out the hyperfine field of that order, which would split it.", "The remaining notes are on the crystal's structure and ground state.", "r²SCAN can give a metal moments that are too large, or that the real one lacks, and can choose the wrong order."], "caution": "Some of these results are doubtful; see the notes after them.", "structure": {"cell": {"a": 3.896, "c": 7.802}, "sites": [["Mg", "1a", 0, 0, 0], ["V", "1b", 0, 0, 0.5], ["Pd", "1c", 0.5, 0.5, 0], ["Pd", "1d", 0.5, 0.5, 0.5], ["Pd", "4i", 0, 0.5, 0.259]], "relaxed_in": "r²SCAN", "starting_structure": "a calculated one from the Alexandria database"}, "values": {"sites": {"Mg": {"Vzz_1e21_V_per_m2": 0.23, "asymmetry": 0.0, "isotope": "25Mg", "quadrupole_coupling_size_MHz": 1.1, "highest_NQR_line_MHz": 0.33}, "V": {"Vzz_1e21_V_per_m2": 1.17, "asymmetry": 0.0, "Vzz_axis": "along c", "isotope": "51V", "quadrupole_coupling_size_MHz": 1.47, "highest_NQR_line_MHz": 0.314}, "Pd1": {"Vzz_1e21_V_per_m2": -3.68, "asymmetry": 0.0, "isotope": "105Pd", "quadrupole_coupling_size_MHz": 58.8, "highest_NQR_line_MHz": 17.6}, "Pd2": {"Vzz_1e21_V_per_m2": -6.93, "asymmetry": 0.0, "isotope": "105Pd", "quadrupole_coupling_size_MHz": 111, "highest_NQR_line_MHz": 33.2}, "Pd3": {"Vzz_1e21_V_per_m2": -5.96, "asymmetry": 0.2, "isotope": "105Pd", "quadrupole_coupling_size_MHz": 95.2, "highest_NQR_line_MHz": 28.3}}}, "ground_state": {"method": "r²SCAN", "program": "our DFT code", "energy_above_hull_meV_per_atom": 0, "magnetic_order": "antiferromagnetic"}, "notes_on_the_results": {"notes": ["By Löwdin's projections, V's d orbitals hold 3.68 electrons, and dxy + dx²−y² − (dxz + dyz)/2 − dz² is +0.08, with z along the axis of Vzz. These counts move charge from anions to cations, so they compare only between sites with like neighbours, and to about 0.03 electron. A positive imbalance makes Vzz more positive, but uneven p orbitals, which aren't counted, often outweigh it.", "The gradient at Pd1, Pd2 and Pd3 is what is left of large parts that cancel. In our repeats of gradients over 0.3 × 10²¹ V/m² that passed our other checks, our DFT code's and VASP's sizes differed by over a quarter at 3 of 36 sites of Pd and 12 of 55 of Pt.", "At Mg, Pd1, Pd2 and Pd3, a coarser mesh of k-points may change the gradient by up to a quarter, or by 0.04 × 10²¹ V/m² where it is small."]}, "run_times": {"this_property": ["Our DFT code, r²SCAN single point with electric field gradients, 2 runs (16 atoms, spin-polarised): 73 s (392 k-points) and 1.7 min (768 k-points) on 16 vCPUs (AMD EPYC).", "Our DFT code, r²SCAN single point (16 atoms, 392 k-points, spin-polarised): 84 s on 16 vCPUs (AMD EPYC).", "Together these used 69 vCPU-minutes."]}}